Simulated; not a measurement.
{"formula": "Nd2O2S", "space_group": "P-3m1", "property": "dielectric response", "method": {"name": "r²SCAN perturbation theory, at 0 K", "program": "our DFT code", "known_error": "In our tests against measurements, in r²SCAN, electronic permittivities of main-group and closed-shell compounds were typically 4% too high (65 crystals), and static ones under 20 were 4% off (85, mostly measured at room temperature); in oxides with 4f in the core, three electronic ones were within 7% and four static ones under 30 were 1 to 22% off."}, "notes": ["The indices and the reflectance, at normal incidence, hold well below the gap and above the vibrations, and the polarisability is by Clausius and Mossotti's relation. A single permittivity is a mean over directions, and the single index and the reflectance follow from the mean electronic permittivity. The principal indices are listed lowest first, and the birefringence is their spread.", "Tensors have x along a and y in the plane of a and b, and a Born tensor is that of the atom at its site's listed position, with a row for each direction of the field.", "The listed frequencies are harmonic, at Γ and transverse, with each degenerate set given once. Stability away from Γ wasn't calculated.", "The remaining notes are on the crystal's structure and ground state.", "Nd is calculated as trivalent, with its 4f electrons held in the core, so their moment and levels are left out. Its PAW file is pslibrary's, regenerated with an added f projector that was set by agreement with VASP.", "The gap in r²SCAN is usually too narrow, but the 4f levels that are left out, above all Pr's and Tb's, can really lie inside a wide gap, and make the real one narrower still."], "structure": {"cell": {"a": 3.971, "c": 6.836}, "sites": [["Nd", "2d", "1/3", "2/3", 0.2808], ["O", "2d", "1/3", "2/3", 0.629], ["S", "1a", 0, 0, 0]], "relaxed_in": "r²SCAN", "starting_structure": "a measured one from the Crystallography Open Database"}, "values": {"static_permittivity": 13.5, "electronic_permittivity": 4.88, "ionic_permittivity": 8.66, "refractive_index": 2.21, "principal_refractive_indices": [2.208, 2.21, 2.21], "birefringence": 0.002, "reflectance_below_the_gap": 0.142, "electronic_polarisability_Å3_per_formula_unit": 12.6, "static_permittivity_tensor": [[13.6, 0, 0], [0, 13.6, 0], [0, 0, 13.5]], "electronic_permittivity_tensor": [[4.88, 0, 0], [0, 4.88, 0], [0, 0, 4.87]], "born_charges_e": [{"site": "Nd", "mean": 3.91, "tensor": [[3.88, 0, 0], [0, 3.88, 0], [0, 0, 3.98]]}, {"site": "O", "mean": -2.75, "tensor": [[-2.74, 0, 0], [0, -2.74, 0], [0, 0, -2.76]]}, {"site": "S", "mean": -2.33, "tensor": [[-2.27, 0, 0], [0, -2.27, 0], [0, 0, -2.43]]}], "infrared_active_frequencies_cm-1": [198, 238, 350, 425], "permittivity_that_each_adds": [2.98, 2.26, 2.81, 0.61], "other_optical_frequencies_cm-1": [107, 201, 406, 429], "highest_polar_longitudinal_frequency_cm-1": 533}, "ground_state": {"method": "r²SCAN", "program": "our DFT code", "energy_above_hull_meV_per_atom": 0, "magnetic_order_without_4f_moments": "none"}, "notes_on_the_results": {"notes": ["Of the 8.66 that the ions add to the mean permittivity, 2.98 comes from the vibration at 198 cm⁻¹ (kinetic energy 89% S and 11% Nd), 2.81 from that at 350 cm⁻¹ (91% O) and 2.26 from that at 238 cm⁻¹ (76% S and 15% Nd). The polar vibrations' mean frequency, weighted by what each adds and taken over inverse squares, is 247 cm⁻¹.", "The lowest optical vibration's kinetic energy is 98% Nd, and the highest one's 99% O.", "The structure's symmetry forbids piezoelectricity."]}, "run_times": {"this_property": ["Our DFT code, r²SCAN DFPT Γ-point phonons, permittivity and Born charges with their ground state (5 atoms, 144 k-points, 144-point k-mesh for the field's response in a reduced basis, 600-point k-mesh for the sum of the electric susceptibility): 60 s on 4 vCPUs (Intel Xeon 6975P-C)."]}}